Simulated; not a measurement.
{"formula": "TaCo2", "space_group": "P6_3/mmc", "property": "orbital make-up of the electronic states", "method": {"name": "r²SCAN, with Löwdin's projections of the states", "program": "our DFT code", "known_error": "In our tests on 61 crystals, our DFT code and VASP agreed within 0.05 eV on a centre and 1 point on a share nine times in ten, but another choice of orbitals often changes a share by 10 to 60% of itself, and typically moves a centre by 0.1 eV, or by 0.3 for an early metal's d and 0.7 for a metal's p."}, "notes": ["Our DFT code projects the states on free atoms' orbitals, made orthogonal by Löwdin's method, and our own script averages over energy, so counts and shares are approximate.", "A shell's centre is the mean energy of the middle 80% of its filled states, over all its element's atoms, and its marks are the means around their 10% and 90% points. Its count includes its share of the bonds, so a formally empty shell has one too.", "Energies are from the Fermi level, and states are counted down to −12 eV, or −17 for Ta 5d. A shell may have gaps between its marks, so its centre is a mean and needn't be a level. Weight in a distant band can pull a mark far out, and the centre too.", "Densities of states are of both spins, and are converged to about 5%, except beside narrow peaks and in dips. Those at the Fermi level are averaged over about 0.1 eV, so beside a steep edge they take in its tail.", "The rest of the states lies in shells that aren't named, such as most elements' outer s, or in no orbital, as between the atoms. Most metals' empty p shells aren't projected on, so their neighbours' counts and shares take in part of that weight.", "These states are calculated without spin–orbit coupling, which would split Ta 5d.", "The remaining notes are on the crystal's structure and ground state.", "r²SCAN puts the magnetic metals Cr, Fe and Co too low in energy beside many of their compounds, so one that has been made can seem unstable, most of all where that element is among its competing phases.", "r²SCAN can give a metal moments that are too large, or that the real one lacks, and can choose the wrong order."], "caution": "The crystal's structure or ground state is in some doubt; see the notes after the results.", "structure": {"cell": {"a": 4.775, "c": 15.626}, "sites": [["Ta", "4e", 0, 0, 0.0947], ["Ta", "4f", "1/3", "2/3", 0.1563], ["Co", "4f", "1/3", "2/3", 0.6246], ["Co", "6g", 0.5, 0, 0], ["Co", "6h", 0.8359, 0.6718, 0.25]], "relaxed_in": "r²SCAN", "starting_structure": "a calculated one from the Materials Project"}, "values": {"filled_shells": {"Ta 5d": {"electrons_per_atom": 4.2, "centre_eV": -2.51, "lower_mark_eV": -5.2, "upper_mark_eV": -0.3}, "Co 3d": {"electrons_per_atom": 7.7, "centre_eV": -2.78, "lower_mark_eV": -4.7, "upper_mark_eV": -0.8}}, "states_at_the_fermi_level_per_eV_per_atom": 1.24, "mean_states_per_eV_per_atom_in_ranges_from_the_fermi_level": {"−1.5 to 0 eV": 0.94, "−0.3 to 0 eV": 1.2, "0 to 0.3 eV": 1.01, "0 to 1.5 eV": 1.03}, "shares_at_the_fermi_level_percent": {"Co 3d": 52, "Ta 5d": 40, "the rest": 8}, "states_at_the_fermi_level_per_eV_per_atom_of_its_element": {"Ta 5d": 1.49, "Co 3d": 0.96}}, "ground_state": {"method": "r²SCAN", "program": "our DFT code", "energy_above_hull_meV_per_atom": 43, "magnetic_order": "ferromagnetic"}, "notes_on_the_results": {"notes": ["Within 1.5 eV of the Fermi level the density of states, per eV and atom and averaged over about 0.1 eV, is highest (1.43) at −0.40 eV. It stays above half of that from −0.83 to +1.13 eV. Within 1.5 eV of the Fermi level it is lowest (0.58) at −1.10 eV.", "The remaining notes are on the crystal's structure and ground state.", "Another structure of this formula, one built by analogy in space group I4/mmm, lies 21 meV per atom below the crystal.", "Another structure of this formula, a measured one (COD 1525074) in space group Fd-3m, lies 9 meV per atom below the crystal."]}, "run_times": {"this_property": ["Our DFT code, r²SCAN single point with density of states (24 atoms, 243 k-points, 1,280-point k-mesh for the density of states, spin-polarised): 2.0 min on 16 vCPUs (AMD EPYC)."]}}